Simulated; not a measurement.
{"formula": "CaLaPd4Sn2", "space_group": "P-6m2", "property": "plasma frequency and Fermi velocity", "method": {"name": "r²SCAN", "program": "The DFT code and BoltzTraP2 26.3.1", "known_error": "In our tests on 28 metals, its plasma frequencies missed the measured ones by 13% in the median and were mostly too high, most of all in the magnets Fe and FeSn, at 1.7 and 2.6 times the measured."}, "notes": ["BoltzTraP2 interpolated the bands from 264 irreducible k-points. The sums over the Fermi surface are at 300 K, without spin–orbit coupling. The plasma frequency is Drude's, unscreened. All electrons are taken to have one mean free path λ, which isn't calculated. Correlations that make electrons heavier are left out."], "structure": {"cell": {"a": 4.614, "c": 9.302}, "sites": [["Ca", "1a", 0, 0, 0], ["La", "1d", "1/3", "2/3", 0.5], ["Pd", "2g", 0, 0, 0.3194], ["Pd", "2h", "1/3", "2/3", 0.1742], ["Sn", "2i", "2/3", "1/3", 0.2373]], "relaxed_in": "r²SCAN", "starting_structure": "a calculated one from the Open Quantum Materials Database"}, "values": {"plasma_frequency_eV": 5.3, "rms_fermi_velocity_1e5_m_per_s": 6.48, "resistivity_times_mean_free_path_1e-16_ohm_m2": 12.2, "lowest_plasma_frequency_eV": 4.24, "highest_plasma_frequency_eV": 5.75, "resistivity_times_mean_free_path_along_best_axis_1e-16_ohm_m2": 10.6, "resistivity_times_mean_free_path_along_worst_axis_1e-16_ohm_m2": 17.5}, "ground_state": {"method": "r²SCAN", "program": "dft", "energy_above_hull_meV_per_atom": 25, "magnetic_order": "none"}, "notes_on_the_results": {"notes": ["The plasma frequency is 5.75 eV in the ab plane and 4.24 along c, with a root mean square of 5.30. On their own k-mesh, these sums have 0.55 states per eV and atom at the Fermi level.", "The resistivity times λ is 10.6 × 10⁻¹⁶ Ω m² in the ab plane and 17.5 along c, with a harmonic mean of 12.2."]}, "run_times": {"this_property": ["r²SCAN single point with band energies, 2 runs (8 atoms, 405 k-points): 18 s (bands at 42 k-points) and 28 s (bands at 96 k-points) on 4 vCPUs (AMD EPYC).", "r²SCAN single point with band energies, 3 runs (8 atoms, 405 k-points): from 15 s (bands at 264 k-points) to 26 s (bands at 320 k-points) on 16 vCPUs (AMD EPYC), summing to 65 s.", "BoltzTraP2, band interpolation and Boltzmann transport, 3 runs (8 atoms, 6 bands): from 8 s (264 irreducible k-points) to 10 s (42 irreducible k-points) on 4 vCPUs (AMD EPYC), summing to 27 s.", "Together these used 22 vCPU-minutes."]}}